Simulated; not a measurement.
{"formula": "Sn2Ge4Te7", "space_group": "R-3m", "property": "orbital make-up of the electronic states", "method": {"name": "r²SCAN+rVV10, with Löwdin's projections of the states", "program": "our DFT code", "known_error": "In our tests on 61 crystals, our DFT code and VASP agreed within 0.05 eV on a centre and 1 point on a share nine times in ten, but another choice of orbitals often changes a share by 10 to 60% of itself, and typically moves a centre by 0.1 eV, or by 0.3 for an early metal's d and 0.7 for a metal's p."}, "notes": ["Our DFT code projects the states on free atoms' orbitals, made orthogonal by Löwdin's method, and our own script averages over energy, so counts and shares are approximate.", "A shell's centre is the mean energy of the middle 80% of its filled states, over all its element's atoms, and its marks are the means around their 10% and 90% points. Its count includes its share of the bonds, so a formally empty shell has one too.", "Energies are from the Fermi level, and states are counted down to −17 eV. A shell may have gaps between its marks, so its centre is a mean and needn't be a level. Weight in a distant band can pull a mark far out, and the centre too.", "Densities of states are of both spins, and are converged to about 5%, except beside narrow peaks and in dips. Those at the Fermi level are averaged over about 0.1 eV, so beside a steep edge they take in its tail.", "The rest of the states lies in shells that aren't named, such as most elements' outer s, or in no orbital, as between the atoms.", "These states are calculated without spin–orbit coupling, which would split Sn 5p and Te 5p."], "values": {"filled_shells": {"Sn 5s": {"electrons_per_atom": 1.7, "centre_eV": -6.6, "lower_mark_eV": -10.5, "upper_mark_eV": -1.1}, "Sn 5p": {"electrons_per_atom": 2.2, "centre_eV": null, "lower_mark_eV": null, "upper_mark_eV": -1.3}, "Ge 4s": {"electrons_per_atom": 1.8, "centre_eV": -7.42, "lower_mark_eV": -11.3, "upper_mark_eV": -1.3}, "Ge 4p": {"electrons_per_atom": 2.3, "centre_eV": null, "lower_mark_eV": null, "upper_mark_eV": -1.2}, "Te 5s": {"electrons_per_atom": 1.8, "centre_eV": -11.28, "lower_mark_eV": -12.6, "upper_mark_eV": -6.4}, "Te 5p": {"electrons_per_atom": 4.1, "centre_eV": -2.88, "lower_mark_eV": -6.6, "upper_mark_eV": -0.8}}, "states_at_the_fermi_level_per_eV_per_atom": 0.4, "mean_states_per_eV_per_atom_in_ranges_from_the_fermi_level": {"−1.5 to 0 eV": 0.5, "−0.3 to 0 eV": 0.45, "0 to 0.3 eV": 0.37, "0 to 1.5 eV": 0.14}, "shares_at_the_fermi_level_percent": {"Te 5p": 62, "Sn 5s": 13, "Ge 4s": 10, "Ge 4p": 7, "Sn 5p": 3, "Te 5s": 2, "the rest": 3}, "states_at_the_fermi_level_per_eV_per_atom_of_its_element": {"Sn 5s": 0.33, "Sn 5p": 0.084, "Ge 4s": 0.13, "Ge 4p": 0.097, "Te 5s": 0.011, "Te 5p": 0.47}}, "structure": {"cell": {"a": 4.166, "c": 74.665}, "sites": [["Sn", "6c", 0, 0, 0.3068], ["Ge", "6c", 0, 0, 0.0781], ["Ge", "6c", 0, 0, 0.4608], ["Te", "3a", 0, 0, 0], ["Te", "6c", 0, 0, 0.1466], ["Te", "6c", 0, 0, 0.2354], ["Te", "6c", 0, 0, 0.3836]], "relaxed_in": "r²SCAN+rVV10", "starting_structure": "a calculated one, made by putting other elements into a structure from the Materials Project or the Crystallography Open Database and relaxing it with the learned potential PET-OMat"}, "ground_state": {"method": "r²SCAN+rVV10", "program": "our DFT code", "energy_above_hull_meV_per_atom": 27, "magnetic_order": "none"}, "notes_on_the_results": {"notes": ["Part of Sn 5p lies far down, among the s bands, which pull its lower mark down to −11.6 eV, and can pull its centre too, which comes out at −4.17 eV, so neither is given as a value.", "Part of Ge 4p lies far down, among the s bands, which pull its lower mark down to −10.4 eV, and can pull its centre too, which comes out at −3.64 eV, so neither is given as a value.", "Within 1.5 eV of the Fermi level the density of states, per eV and atom and averaged over about 0.1 eV, is highest (0.75) at the lower end of that range. Unaveraged, it is under 0.002, as in a gap or a very light band, from about +0.83 to +1.18 eV."]}, "run_times": {"this_property": ["Our DFT code, r²SCAN+rVV10 single point with density of states (13 atoms, 10×10×10 k-mesh, 18×18×18 k-mesh for the density of states): 2.3 min on 16 vCPUs (AMD EPYC)."]}}